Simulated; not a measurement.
{"formula": "InAlVF6", "space_group": "P312", "property": "relaxed structure and formation energy", "method": {"name": "r²SCAN+U (U = 1 eV on V)", "program": "dft", "known_error": "On oxides and halides with a U in our tests, it missed measured formation enthalpies by 0.03 eV per atom and volumes by 1% on average. Its competing phases and elements may have used one too. Put on one zero, their energies agreed within 0.13 meV per atom in nine of ten, but about one magnetic run in fifty ended in another state."}, "notes": ["A learned potential took the relaxation's first steps, and DFT finished it. No distortion of lower symmetry was looked for, except any that an order of spins or orbitals brings, so the crystal may be unstable against one.", "The hull is built from a list of measured and predicted phases of these elements, in the same method. Most of those were relaxed by a learned potential and then loosely by DFT, which in a few left the potential's cell as it was.", "The energies of the metals with a U, and of O₂, F₂ and Cl₂, each have a shift that is fitted to measured formation enthalpies.", "In our tests on fluorides of Cr and Co, the method favoured the metal's higher valence by about 0.2 eV per metal atom, which bears on the energy above the hull.", "Our list of phases has no other structure of this formula, so none was compared.", "In our tests on five chlorides and bromides, the gap in r²SCAN with a U was up to 1.5 eV too narrow. We have tested no fluoride, whose gap may be several eV too narrow.", "r²SCAN+U can choose the wrong magnetic order, or give one to a crystal that really has none."], "caution": "Some of these results are doubtful; see the notes after them.", "structure": {"cell": {"a": 5.258, "c": 5.931}, "sites": [["In", "1a", 0, 0, 0], ["Al", "1d", "1/3", "2/3", 0.5], ["V", "1f", "2/3", "1/3", 0.5], ["F", "6l", 0.0386, 0.3905, 0.3278]], "relaxed_in": "r²SCAN+U (U = 1 eV on V)", "before_relaxation": {"source": "a calculated one from the Alexandria database", "space_group": "P312", "cell": {"a": 5.373, "c": 5.924}, "sites": [["In", "1a", 0, 0, 0], ["Al", "1d", "1/3", "2/3", 0.5], ["V", "1f", "2/3", "1/3", 0.5], ["F", "6l", 0.0399, 0.3942, 0.325]]}}, "values": {"formation_energy_eV_per_atom": -3.087, "energy_above_hull_meV_per_atom": 60, "band_gap_eV": 2.25, "gap_is_direct": false, "least_direct_gap_eV": 2.31, "density_g_per_cm3": 3.59, "volume_Å3_per_atom": 15.78, "magnetic_order": "ferromagnetic", "kind_of_order_is_decided_in_this_method": false, "net_moment_μB_per_formula_unit": 3.0, "dimensions_of_bonding": 3, "is_polar": false, "nearest_neighbours_Å": {"Al–F": 1.82, "V–F": 2.09, "In–F": 2.76}, "neighbours": {"In": "6 F at 2.76 Å", "Al": "6 F at 1.82 Å [AlF₆ octahedron, angles 85 to 92°]", "V": "6 F at 2.09 Å [VF₆ octahedron, angles 72 to 98°]", "F": "1 Al at 1.82 Å, 1 V at 2.09 Å (Al–F–V 102°) and 1 In at 2.76 Å"}, "shortest_distances_of_other_pairs_Å": {"Al–V": 3.04}, "lowest_mixture_of_other_formulas": [{"formula": "AlF3", "space_group": "R-3c", "share_of_atoms": 0.444, "formation_energy_eV_per_atom": -3.886, "structure_is_from": "the Materials Project"}, {"formula": "InVF4", "space_group": "C2/c", "share_of_atoms": 0.333, "formation_energy_eV_per_atom": -2.761, "structure_is_from": "Alexandria"}, {"formula": "VF2", "space_group": "P4_2/mnm", "share_of_atoms": 0.167, "formation_energy_eV_per_atom": -2.998, "structure_is_from": "the Materials Project"}, {"formula": "In", "share_of_atoms": 0.056}], "energy_above_that_mixture_meV_per_atom": 60}, "notes_on_the_results": {"notes": ["Another state ties with parallel spins, which are shown by convention.", "The lowest orders that were compared lie within 1 meV per magnetic atom of each other, so in this method the crystal would order only below about 10 K, if at all, unless other pairs of spins couple more strongly.", "Through its 6 F, In shares corners with 6 Al and 6 V. Through its 6 F, Al shares edges with 3 V, and corners with 6 In. Through its 6 F, V shares edges with 3 Al, and corners with 6 In.", "The formation energy is relative to tetragonal In, fcc Al, V's fitted energy and F₂'s fitted energy.", "The magnetic order is undecided, since the lowest states are too close to rank with confidence.", "The gap depends on the order: in r²SCAN+U and on the same k-points, another state, with opposed spins and no net moment, has a gap that is 0.06 eV wider.", "Occupations of the d shells' natural orbitals, out of 1 for each spin, with U = 1 eV on V: V, majority 1.00 × 2, 0.99, 0.11 × 2 and minority 0.09 × 2, 0.03 × 3.", "The band gap is indirect, from a point near k = (0.66, −0.33, 0.17) to M. Both edges of the gap belong to the majority spin. The least direct gap within one spin lies at M. Here k is in the reciprocal axes of the conventional cell."]}, "run_times": {"relaxation_and_ground_state": ["The learned potential PET-OMat, first guess at the structure, which DFT may not use (9 atoms): 10 s on 4 vCPUs (AMD EPYC).", "r²SCAN+U single point, 7 runs (spin-polarised): from 10 s (9 atoms, 81 k-points, light settings) to 23 s (18 atoms, 48 k-points, light settings) on 4 vCPUs (AMD EPYC), summing to 1.8 min.", "r²SCAN+U relaxation (9 atoms, 81 k-points, spin-polarised, 7 steps): 22 s on 4 vCPUs (AMD EPYC).", "r²SCAN+U relaxation, 3 runs (spin-polarised, 2 steps): from 10 s (9 atoms, 7×7×7 k-mesh) to 25 s (18 atoms, 192 k-points) on 16 vCPUs (AMD EPYC), summing to 47 s.", "r²SCAN+U single point (9 atoms, 81 k-points, light settings): 12 s on 4 vCPUs (AMD EPYC).", "r²SCAN+U single point with band energies (9 atoms, 384 k-points, bands at 68 k-points, spin-polarised): 11 s on 16 vCPUs (AMD EPYC).", "r²SCAN+U single point with band energies (9 atoms, 384 k-points, bands at 18 k-points, spin-polarised): 32 s on 4 vCPUs (AMD EPYC).", "Together these used 28 vCPU-minutes."]}}